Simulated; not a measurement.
{"property": "core-level binding energies and their shifts (XPS)", "surface": "bare Ge(100), with buckled dimers (p(2×2))", "species": "What this step leaves on the surface.", "step": "Dissociative adsorption, on bare Ge(100), with buckled dimers (p(2×2)): AlMe₃ monomer dissociates at its bond to Me", "equation": "AlMe₃ → AlMe₂* + Me*", "notation": "A star marks what is bound to the surface. Me is methyl. AlMe₃ arrives as a monomer. Such compounds can form dimers or chains, and the energies leave out what it takes to part those.", "molecules": ["AlMe₃, trimethylaluminium (TMA)"], "structure_from": "r²SCAN+rVV10 in our DFT code relaxed it, after a search with a learned potential. In that functional the step's energy is -2.02 eV, where a negative one is downhill. That doesn't show that the step occurs, and the product may have lower forms.", "series": ["Core levels after a step on several surfaces: AlMe₃ monomer dissociates at its bond to Me, changing the surface", "Core levels after a step on bare Ge(100), with buckled dimers (p(2×2)): MMe₃ dissociates at its bond to Me, changing the central atom M", "Core levels after a step on bare Ge(100), with buckled dimers (p(2×2)): AlL₃ dissociates at its bond to L, changing the ligand L", "Core levels after a step on bare Ge(100), with buckled dimers (p(2×2)): a precursor of Al dissociates at its bond to Me, changing the rest of the precursor", "Core levels after a step on bare Ge(100), with buckled dimers (p(2×2)): AlMe₃ monomer loses one Me after another, the first as it arrives from the gas, changing the number of ligands already lost"], "slab": "The slab was cut from the bulk crystal, with 7 atomic layers and an H-capped back. The lowest 2 layers and their H are held. Here its cell has 56 Ge, 25 H, Al and 3 C in all, on 1.28 nm², which makes 0.78 of the added species per nm². The p(2×2) buckling stands in for the real face's closely related c(4×2).", "definition": "A binding energy is the energy that takes one electron out of that atom's core shell, with the other electrons relaxed and the nuclei held, as in the main line of an X-ray photoelectron spectrum (XPS). It counts from the clean face's vacuum level, with the substrate's own lines held where they are on the clean face, as spectra are aligned in practice. A measured spectrum counts from the sample's Fermi level, and so lies several eV lower, so it's the distances between the lines here, the substrate's included, that compare with one. A shift is this line less the other, so that a positive one is a higher binding energy. Its initial-state part is the change in the depth of the shell's Kohn–Sham level without a hole, and its final-state part is the rest, which is negative where the hole is better screened. Satellites, multiplets and vibrations are left out.", "method": "Plane-wave PAW DFT in VASP 6.6.1, in r²SCAN, HSE06 and PBEsol, all on that one structure, with a cutoff of 450 eV, real-space projectors, Gaussian smearing of 0.05 eV, a shifted 2×2 mesh, and the Coulomb kernel cut off across the vacuum. The PAW files are Ge_d, H, Al_GW and C. Each energy is the difference of two self-consistent total energies, with and without the hole (ΔSCF). The hole is spherical and has no spin, and the rest of the core is frozen. The runs have no spin. The electron leaves the slab. Our own classical correction turns the thin slab, with a hole in every cell, into a thick solid with one hole. It treats the hole as a charge in a layered dielectric (after Komsa and Pasquarello, Phys. Rev. Lett. 110, 095505, 2013), whose permittivity is the slab's own answer to a field in r²SCAN. With a hole the bands' fillings are held, with few or no empty bands, so VASP's warnings of too few bands and of their order are expected. The energy is minimised until a step gains under 3 meV, or for at most 16 steps (twice, if those still gain over 30), in PBEsol from the ground state's orbitals, and then in each other functional from the last one's. That aims at the state which grows out of the ground state, though where the hole pulls an empty level down, electrons can drift into it. Ge's 3d shell is in the valence, so a hole in its 3p shell stands in for one in 3d. HSE06 took one point of that mesh, plus r²SCAN's change from there to the whole mesh. Charges are Bader's, from critic2, and count the hole's own. They're only a rough guide to a shift, since a hole makes its atom's basin swell, and the border between two atoms of one element moves easily. So a species' gain of Bader electrons overstates what the hole draws from the slab, most of all where its atom is bonded to the surface. A bond here is a distance within about 0.4 Å of the sum of two covalent radii. For H that is 0.3 Å, so a line's fragment may be named without an H that bridges to the surface.", "scale": "The calculation gives only differences, so each functional is made to match one measured line of each element, which no shift depends on: Al 2p3/2 at 72.7 eV from the Fermi level in aluminium (as given by Preobrajenski et al., 2021), with HSE06 made to match r²SCAN on AlCl3 gas instead; C 1s at 290.84 eV in CH4 gas (as given by Wang and Chong, 2025); Ge 3d5/2 at 36.85 eV in GeH4 gas (our estimate from the unresolved doublet's 36.9 eV in Perry and Jolly, 1973, on a later calibration). ", "known_errors": "Our lab check was on bare and ended faces of Si, Ge, diamond and SiC, small organic molecules on Si and Ge, and bare III–V faces. r²SCAN missed 31 measured shifts between two lines of one element in one sample by 0.12 eV on average, or 25% of their mean size (HSE06 by 0.12 eV and PBEsol by 0.14 eV), and by 0.6 at most, and had the right sign in 24 of the 25 of 0.2 eV or more. It missed 6 distances between lines of unlike elements by 0.17 eV on average, or 0.06% (HSE06 by 0.16 eV and PBEsol by 0.24 eV), and by 0.3 at most. In a change of those from one species or surface to another it missed by 0.23 eV, or 25% of the changes' mean size. That met our own marks. It had no case like this one, with such a species on this sort of substrate, so these values' errors may be larger. The scale of Al is set in a metallic crystal, and carries over to other materials less well. On such scales r²SCAN's binding energies of gases were off from measurements by -0.1 to +0.1 eV for Sn, -1.2 to -0.3 eV for Ti, -1.1 to -0.3 eV for Cr, +0.3 to +0.4 eV for Fe and +0.2 to +0.9 eV for Co (at most 0.3%), and no other element was tested. A distance between such a line and another element's has that error too, and shifts between like compounds should be surer. On the molecules by which we chose the PAW files, r²SCAN's shifts differed on average from those of all-electron PySCF, whose whole core relaxes, by 0.15 eV for Al (6%; 6 molecules; 0.09 eV in the final-state part alone), 0.05 eV for C (1%; 10 molecules; 0.03 eV in the final-state part alone) and 0.04 eV for Ge (1%; 5 molecules; 0.10 eV in the final-state part alone). In tests on a few insulators and semiconductors, a line moved by 0.03 eV on average and 0.16 at most with the holes twice as far apart, at the same coverage (21 holes, in PBEsol); by 0.03 eV on average and 0.10 at most with a thicker slab (9 holes, in PBEsol); by 0.01 eV on average and 0.08 at most with a finer k-mesh (15 holes, in PBEsol); by 0.03 eV on average and 0.13 at most with a cutoff of 600 eV and exact projectors (9 holes, in r²SCAN). No shift of a surface species from a free molecule was checked against measurements, and such a one also has the error of the face's vacuum level. The lines are for this coverage, and include the field of the species in the other cells. In three PBEsol tests outside metals, a quarter of the coverage moved a line by 0.14 to 0.37 eV, or 14 to 27% of the species' change to the vacuum level. A line also depends on its structure: bonds 0.02 Å shorter moved one molecule's Hf 4f by 0.22 eV.", "substrate": {"about": "Its own lines are of a hole on one atom near the clean slab's middle, which is only 4 Å under its outermost atoms, moved by their initial-state shifts to the mean of that element's atoms there.", "binding_energy_eV": {"Ge 3d5/2": {"r²SCAN": 33.8, "HSE06": 33.82, "PBEsol": 33.82}}, "standard_deviation_of_those_atoms'_levels_in_r²SCAN_eV": {"Ge": 0.07}, "electronic_permittivity_in_the_slab's_middle_in_r²SCAN": 16.1, "change_of_the_vacuum_level_from_the_clean_face's_in_r²SCAN_eV": -0.12}, "lines": [{"line": "Al 2p3/2", "atom": "Al1", "which_is": "Al in C2H6Al, bonded to 2 C, and to 2 Ge of the surface", "atoms_like_it_with_itself": 1, "bond_lengths_ang": {"C": [1.96, 1.96], "surface Ge": [2.6, 2.71]}, "height_over_the_clean_face's_outermost_heavy_atom_ang": 1.6, "binding_energy_eV": {"r²SCAN": 77.26, "HSE06": 77.17, "PBEsol": 77.22}, "shifts": [{"from": "free AlMe3's Al bonded to 3 C", "eV": {"r²SCAN": -2.08, "HSE06": -2.13, "PBEsol": -2.1}, "initial-state_part_in_r²SCAN_eV": 0.71, "final-state_part_in_r²SCAN_eV": -2.79}], "in_r²SCAN": {"bader_charge_without_and_with_the_hole_e": [2.11, 1.51], "species'_gain_of_bader_electrons_with_the_hole": 1.1, "correction_for_the_hole's_images_already_included_eV": 2.49}}, {"line": "C 1s", "atom": "C2", "which_is": "C in CH3, bonded to 3 H, and to Ge of the surface", "atoms_like_it_with_itself": 1, "bond_lengths_ang": {"H": [1.09, 1.09, 1.09], "surface Ge": [1.97]}, "height_over_the_clean_face's_outermost_heavy_atom_ang": 1.4, "binding_energy_eV": {"r²SCAN": 288.58, "HSE06": 288.57, "PBEsol": 288.59}, "shifts": [{"from": "free AlMe3's C bonded to 3 H and Al", "eV": {"r²SCAN": -0.87, "HSE06": -0.91, "PBEsol": -0.95}, "initial-state_part_in_r²SCAN_eV": 1.39, "final-state_part_in_r²SCAN_eV": -2.26}], "in_r²SCAN": {"bader_charge_without_and_with_the_hole_e": [-0.3, -1.22], "species'_gain_of_bader_electrons_with_the_hole": 0.44, "correction_for_the_hole's_images_already_included_eV": 2.51}}, {"line": "C 1s", "atom": "C3", "which_is": "C in C2H6Al, bonded to 3 H and Al", "atoms_like_it_with_itself": 2, "bond_lengths_ang": {"H": [1.09, 1.09, 1.1], "Al": [1.96]}, "height_over_the_clean_face's_outermost_heavy_atom_ang": 1.8, "binding_energy_eV": {"r²SCAN": 287.75, "HSE06": 287.74, "PBEsol": 287.82}, "shifts": [{"from": "free AlMe3's C bonded to 3 H and Al", "eV": {"r²SCAN": -1.7, "HSE06": -1.74, "PBEsol": -1.72}, "initial-state_part_in_r²SCAN_eV": 0.3, "final-state_part_in_r²SCAN_eV": -2.0}], "in_r²SCAN": {"bader_charge_without_and_with_the_hole_e": [-0.71, -1.38], "species'_gain_of_bader_electrons_with_the_hole": 0.2, "correction_for_the_hole's_images_already_included_eV": 2.62}}, {"line": "Ge 3d5/2", "atom": "Ge4", "which_is": "surface Ge bonded to 3 Ge, and to Al of the species", "atoms_like_it_with_itself": 2, "bond_lengths_ang": {"Ge": [2.48, 2.51, 2.52], "species Al": [2.6]}, "height_over_the_clean_face's_outermost_heavy_atom_ang": -0.2, "binding_energy_eV": {"r²SCAN": 33.22, "HSE06": 33.26, "PBEsol": 33.31}, "shifts": [{"from": "the substrate's own line", "eV": {"r²SCAN": -0.58, "HSE06": -0.57, "PBEsol": -0.51}, "initial-state_part_in_r²SCAN_eV": -0.61, "final-state_part_in_r²SCAN_eV": 0.03}], "in_r²SCAN": {"bader_charge_without_and_with_the_hole_e": [-0.41, -0.64], "range_of_the_like_atoms'_initial-state_shifts_from_this_one_eV": [0.0, 0.2], "correction_for_the_hole's_images_already_included_eV": 2.25}}, {"line": "Ge 3d5/2", "atom": "Ge5", "which_is": "surface Ge bonded to 3 Ge, and to C of the species", "atoms_like_it_with_itself": 1, "bond_lengths_ang": {"Ge": [2.46, 2.47, 2.52], "species C": [1.97]}, "height_over_the_clean_face's_outermost_heavy_atom_ang": -0.4, "binding_energy_eV": {"r²SCAN": 33.85, "HSE06": 33.89, "PBEsol": 33.86}, "shifts": [{"from": "the substrate's own line", "eV": {"r²SCAN": 0.05, "HSE06": 0.07, "PBEsol": 0.04}, "initial-state_part_in_r²SCAN_eV": -0.11, "final-state_part_in_r²SCAN_eV": 0.16}], "in_r²SCAN": {"bader_charge_without_and_with_the_hole_e": [0.42, 0.1], "correction_for_the_hole's_images_already_included_eV": 2.28}}], "agreement_of_the_functionals": {"shifts_whose_sign_they_agree_on": 4, "shifts_whose_sign_they_disagree_on": 0, "other_shifts_within_0.1_eV_of_zero_in_one_or_more": 1, "their_mean_span": "0.05 eV, or 5% of the shifts' mean size"}, "clean_face's_top_atoms'_binding_energies_in_r²SCAN_eV": ["Ge bonded to 3 Ge, 0.0 Å deep: 33.29", "Ge bonded to 4 Ge, 1.6 Å deep: 33.65", "Ge bonded to 3 Ge, 0.8 Å deep: 33.86"], "structure": {"about": "In Å, with z along the outward normal. The atoms with lines are numbered, and the rest of the species and the slab's nearest atoms follow.", "cell_ang": [[11.313, 0.0, 0.0], [0.0, 11.313, 0.0], [0.0, 0.0, 24.0]], "atoms": ["Al1 0.00 0.00 0.00", "C2 4.21 -1.51 -0.18", "C3 -1.54 1.20 0.20", "Ge4 1.70 0.84 -1.78", "Ge5 3.54 -0.88 -1.92", "H 3.40 -1.99 0.38", "H 4.58 -0.66 0.39", "H 5.01 -2.23 -0.33", "C 0.81 -0.97 1.50", "H 1.60 -0.38 1.98", "H 1.25 -1.92 1.20", "H 0.05 -1.18 2.26", "H -2.28 0.74 0.86", "H -1.25 2.17 0.63", "H -2.02 1.41 -0.76", "Ge 2.73 -2.78 -3.27", "Ge 5.46 -0.01 -3.20", "Ge 0.05 -0.14 -3.35", "Ge 2.82 2.69 -3.06", "Ge -0.94 -1.82 -1.78", "Ge 8.44 2.93 -3.17", "Ge 9.37 4.63 -1.55", "Ge 6.29 2.12 -2.37"]}, "run_times": ["the ground state of a slab in VASP, in PBEsol and then r²SCAN, with its answer to a field (85 atoms): 1,011 s on 16 vCPUs (AMD EPYC).", "the ground state of a slab in VASP, in PBEsol and then r²SCAN and then HSE06 (85 atoms): 2,024 s on 16 vCPUs (Intel Xeon).", "a core hole of a slab in VASP, in PBEsol and then r²SCAN, 5 runs (85 atoms): 548 to 1,074 s each on 16 vCPUs (AMD EPYC, Intel Xeon).", "a core hole of a slab in VASP, in PBEsol and then r²SCAN and then HSE06, 5 runs (85 atoms): 1,264 to 2,571 s each on 16 vCPUs (AMD EPYC, Intel Xeon)."]}